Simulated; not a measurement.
{"material": "amorphous B₀.₉Al₀.₁O₁.₅ on monolayer WS₂", "family": "amorphous insulators on monolayer channels", "design": {"channel": "WS2", "host": "B", "guest": "Al", "share": 0.1, "nitrogen": 0}, "what": "one periodic stack of amorphous B₀.₉Al₀.₁O₁.₅ and monolayer WS₂, with two interfaces", "formula": "Al6W12B52H8O91S24", "method": "A stack is periodic, with one perfect trigonal prismatic sheet of 12 formula units between the two faces of a film of the insulator. The film was melted and quenched alone by the learned potential PET-MAD, with every mass set to 25 u, and four hydrogens on each face, which extra anions balance (two H₂O in an oxide). Restraints kept it within 21 Å, the anions apart, and each hydrogen on an anion near its face. That potential, with D3's dispersion, laid the sheet on the film and set the stack's height. Then r²SCAN+rVV10 relaxed its atoms for up to about eight steps at Γ, and r²SCAN at one other k-point lined up the sheet and the film's middle by the potentials at their atoms. The insulator's edges are medians over 6 cells of the glass alone, which PET-MAD quenched and r²SCAN relaxed. They are from PBE0 with 1/ε∞ of exact exchange, in one snapshot of PET-MAD's zero-point and 300 K vibrations. The sheet is cut from the 2H crystal, as r²SCAN+rVV10 relaxes that. Its edges are the free sheet's in HSE06, each moved as spin–orbit coupling moves r²SCAN's. The code is our DFT code, but for the crystal, the spin–orbit shifts and the glass's ε∞, which are VASP's. VASP is version 6.6.1, in our patched build r9 for the channel, and its unpatched build for the permittivity. Stacks and cells of the glass are tested by their structures, with limits of our own, and those that fail are left out of the means. A stack fails if its film flew apart in the melt, if its film is polarised, if it holds a molecule of N₂, or if it partly crystallised. A cell of the glass fails for either of the last two reasons, and also counts as partly crystallised if neighbouring cations' bond-order vectors q₆ overlap by over 0.5 on average. One with a bond between two anions is also run in r²SCAN on 2×2×2 k-points, and fails unless it has a gap of at least 0.5 eV there. Any that fail several tests are counted under only one. The method's own check against measurements was made without these tests. A film counts as polarised if its ions' formal charges, such as −2 for O, add up to a dipole of over 15 e Å, or if its potential varies by over 1 eV with depth. That potential is r²SCAN's at the atoms, less the bulk glass's, averaged over each of six layers 3 Å deep, and without the part that the two surfaces share in the median of this design's films. In 1 of the 6 cells of the glass that count, the conduction edge passes over a different number of empty levels in the snapshot than at rest, so its shift with the vibrations is partly a change of level.", "check_against_measurements": {"summary": "This method failed its check, against 20 barriers for holes by photoemission on MoS₂ and WS₂ of one or more layers. A change of insulator was 1.31 eV off (root mean square), where 0.5 was allowed and predicting no change gives 1.28. The values were 1.0 eV off, and the worst, one each of TiO₂ and ZnO, 2.5 eV. Three changes of channel on silica were 0.95 eV off, against 0.57. Six conduction edges by internal photoemission were from 0.4 eV too low to 1.4 eV too high. These figures are from before hydrogen was tethered to the anions in the melt. The channel's gap, which the barrier for electrons subtracts, is unchecked, as are the density, the permittivity and the bonds.", "properties": {}}, "caveats": ["A stack has a gap if r²SCAN gives it over 0.3 eV at its one k-point. The others are averaged in, and the mean is unsound if they are the majority.", "By our own rule, a cell is partly crystallised if its cations' strongest Bragg peak is over half a perfect crystal's. Glassy ones have 0.15 to 0.4 of it, and some lie between.", "The hybrid's gaps of these glasses can miss those of real films by about 2 eV either way. Silica's is 9.9 eV against a measured 8.9 (Afanas'ev and Stesmans, 2000).", "The quick quench leaves defects in some films, such as molecules of water, or silicon with under four anions."], "caution": "Some of these results are doubtful; see the notes after them.", "this_stack": {"electron_barrier_ev": 2.898, "hole_barrier_ev": 5.045, "r2scan_gap_at_one_k_point_ev": 2.489}, "mean_of_all_stacks": {"electron_barrier_ev": 3.262, "hole_barrier_ev": 4.68, "percent_with_a_gap": 100.0}, "stacks_in_the_mean": "7 of 16", "partly_crystallised": false, "strongest_bragg_peak_of_the_cations": 0.135, "closest_pair_across_without_hydrogen": {"atoms": "S–B", "angstrom": 3.0}, "hydrogens_on_no_anion": 0, "oxygens_with_two_or_more_hydrogens": 1, "quench_ps": 14.7, "structure_from_learned_potential": {"lattice_angstrom": [[10.97, 0.0, 0.0], [-5.485, 9.5, 0.0], [0.0, 0.0, 26.61]], "sites_fractional": [["W", 0.166, 0.6664, 0.0545], ["S", 0.8329, 0.3329, 0.9951], ["S", 0.8329, 0.3338, 0.1127], ["W", 0.3337, 0.0002, 0.0545], ["S", 0.0004, 0.6678, 0.9953], ["S", 0.9988, 0.6667, 0.1129], ["W", 0.1661, 0.1673, 0.0543], ["S", 0.831, 0.8322, 0.9963], ["S", 0.8335, 0.8344, 0.1127], ["W", 0.3327, 0.4997, 0.0546], ["S", 0.9997, 0.1663, 0.9951], ["S", 0.9993, 0.167, 0.1129], ["W", 0.4995, 0.8332, 0.0545], ["S", 0.1669, 0.5003, 0.9956], ["S", 0.1656, 0.4995, 0.1133], ["W", 0.4999, 0.3334, 0.0541], ["S", 0.167, 0.0005, 0.9961], ["S", 0.1661, 0.0003, 0.113], ["W", 0.6657, 0.6664, 0.0546], ["S", 0.3334, 0.3338, 0.9955], ["S", 0.3336, 0.3335, 0.1131], ["W", 0.8329, 0.0006, 0.0541], ["S", 0.4991, 0.6663, 0.996], ["S", 0.4997, 0.6666, 0.1132], ["W", 0.6661, 0.1664, 0.0541], ["S", 0.3329, 0.8332, 0.9958], ["S", 0.3327, 0.8333, 0.1131], ["W", 0.8336, 0.5002, 0.0536], ["S", 0.4994, 0.1665, 0.9954], ["S", 0.5002, 0.1677, 0.1131], ["W", 0.9995, 0.8332, 0.0543], ["S", 0.6661, 0.5007, 0.9952], ["S", 0.6677, 0.5003, 0.1122], ["W", 0.9995, 0.333, 0.0541], ["S", 0.6656, 0.9993, 0.9953], ["S", 0.6665, 0.0004, 0.1131], ["O", 0.4797, 0.2674, 0.5371], ["O", 0.5045, 0.1911, 0.3457], ["O", 0.1051, 0.3677, 0.6462], ["O", 0.9514, 0.1583, 0.8437], ["O", 0.2845, 0.5142, 0.5861], ["B", 0.3055, 0.8746, 0.3561], ["O", 0.5917, 0.6884, 0.8837], ["B", 0.0957, 0.2259, 0.8415], ["O", 0.4718, 0.979, 0.8628], ["O", 0.7543, 0.9085, 0.7344], ["B", 0.0665, 0.4515, 0.2814], ["B", 0.4015, 0.5176, 0.6982], ["B", 0.7326, 0.0258, 0.608], ["O", 0.4079, 0.8945, 0.3219], ["O", 0.9898, 0.3068, 0.288], ["O", 0.2051, 0.5212, 0.2728], ["Al", 0.3521, 0.5083, 0.2881], ["O", 0.3551, 0.1715, 0.4607], ["B", 0.1524, 0.3135, 0.6831], ["O", 0.0148, 0.2929, 0.5273], ["O", 0.5308, 0.6398, 0.571], ["O", 0.9848, 0.5157, 0.2836], ["O", 0.3813, 0.1587, 0.6139], ["O", 0.0347, 0.0496, 0.6017], ["O", 0.8221, 0.0905, 0.4548], ["O", 0.0274, 0.6813, 0.5504], ["O", 0.2294, 0.0622, 0.2976], ["O", 0.3236, 0.1961, 0.7838], ["B", 0.0673, 0.403, 0.4961], ["B", 0.6626, 0.5142, 0.4682], ["O", 0.5582, 0.4581, 0.2179], ["B", 0.6153, 0.5921, 0.7468], ["B", 0.885, 0.706, 0.4303], ["O", 0.6593, 0.2929, 0.751], ["O", 0.3622, 0.1603, 0.7002], ["O", 0.5105, 0.8321, 0.8086], ["B", 0.5447, 0.5546, 0.867], ["O", 0.7871, 0.989, 0.6527], ["O", 0.7736, 0.5746, 0.4361], ["B", 0.4381, 0.8664, 0.2757], ["B", 0.6714, 0.3131, 0.8022], ["O", 0.6402, 0.5769, 0.5087], ["B", 0.6303, 0.4067, 0.2429], ["O", 0.3101, 0.6039, 0.8186], ["B", 0.4802, 0.0929, 0.3845], ["O", 0.1326, 0.9686, 0.462], ["O", 0.0807, 0.5324, 0.5991], ["O", 0.164, 0.1517, 0.8507], ["O", 0.15, 0.8649, 0.7358], ["O", 0.5973, 0.8398, 0.4082], ["O", 0.23, 0.5117, 0.3763], ["B", 0.2513, 0.0622, 0.4867], ["B", 0.1569, 0.4681, 0.6104], ["O", 0.6278, 0.4964, 0.8611], ["B", 0.7643, 0.5259, 0.8524], ["O", 0.042, 0.544, 0.406], ["O", 0.7818, 0.4357, 0.6803], ["B", 0.6958, 0.9332, 0.6948], ["B", 0.7358, 0.0842, 0.3001], ["B", 0.1239, 0.4828, 0.4104], ["B", 0.6978, 0.4089, 0.7208], ["O", 0.55, 0.2807, 0.2681], ["O", 0.7569, 0.366, 0.3231], ["O", 0.3718, 0.8707, 0.2339], ["O", 0.7792, 0.437, 0.82], ["B", 0.4697, 0.2741, 0.4858], ["B", 0.5831, 0.5939, 0.2229], ["B", 0.3693, 0.7356, 0.7999], ["B", 0.8295, 0.0369, 0.8348], ["B", 0.7591, 0.8383, 0.7763], ["O", 0.4035, 0.4678, 0.8568], ["O", 0.2826, 0.7652, 0.7716], ["O", 0.8589, 0.6071, 0.6163], ["B", 0.5396, 0.7364, 0.4443], ["O", 0.1022, 0.3903, 0.4474], ["B", 0.5302, 0.9837, 0.6572], ["B", 0.9993, 0.9279, 0.4753], ["B", 0.9395, 0.7026, 0.5806], ["O", 0.0601, 0.1799, 0.2338], ["O", 0.1892, 0.7468, 0.3585], ["B", 0.0909, 0.9895, 0.3047], ["B", 0.0727, 0.6727, 0.3878], ["O", 0.4913, 0.588, 0.7381], ["O", 0.9629, 0.8931, 0.8983], ["B", 0.5647, 0.9475, 0.8388], ["B", 0.8977, 0.8791, 0.3159], ["O", 0.0033, 0.9984, 0.3419], ["O", 0.5853, 0.1046, 0.4125], ["O", 0.9844, 0.873, 0.2775], ["Al", 0.3818, 0.2224, 0.3053], ["O", 0.8274, 0.0763, 0.2663], ["O", 0.4133, 0.9938, 0.6631], ["O", 0.975, 0.8764, 0.6881], ["O", 0.569, 0.3774, 0.4575], ["O", 0.3596, 0.3638, 0.3067], ["B", 0.0316, 0.8011, 0.706], ["B", 0.0667, 0.5804, 0.5534], ["Al", 0.9806, 0.0246, 0.664], ["O", 0.8278, 0.9175, 0.8171], ["B", 0.2688, 0.8764, 0.7567], ["B", 0.9837, 0.956, 0.5653], ["O", 0.7179, 0.6994, 0.7753], ["O", 0.0909, 0.5348, 0.5093], ["B", 0.3861, 0.1029, 0.6585], ["O", 0.0731, 0.1787, 0.6972], ["Al", 0.6952, 0.0342, 0.4116], ["O", 0.2644, 0.0487, 0.5377], ["O", 0.8856, 0.8152, 0.4563], ["O", 0.4275, 0.6085, 0.4309], ["B", 0.2967, 0.482, 0.8365], ["O", 0.3737, 0.0132, 0.7659], ["O", 0.9743, 0.66, 0.6965], ["O", 0.7614, 0.7935, 0.3255], ["O", 0.7169, 0.0139, 0.3454], ["O", 0.9917, 0.731, 0.3985], ["B", 0.4195, 0.5728, 0.6028], ["B", 0.9618, 0.1882, 0.2626], ["O", 0.8838, 0.6291, 0.8725], ["O", 0.5855, 0.7571, 0.4924], ["B", 0.582, 0.6551, 0.5237], ["O", 0.5833, 0.2138, 0.8346], ["B", 0.2831, 0.1553, 0.8328], ["O", 0.9807, 0.0055, 0.5149], ["O", 0.6552, 0.1406, 0.2879], ["O", 0.4537, 0.5781, 0.6526], ["O", 0.4739, 0.6097, 0.2387], ["O", 0.7089, 0.7111, 0.2143], ["B", 0.3541, 0.1226, 0.7495], ["Al", 0.6184, 0.8153, 0.3388], ["B", 0.3763, 0.1558, 0.5633], ["B", 0.4665, 0.0979, 0.8514], ["O", 0.7927, 0.0438, 0.5648], ["O", 0.5657, 0.9181, 0.6941], ["O", 0.7064, 0.0341, 0.8457], ["O", 0.3457, 0.102, 0.863], ["O", 0.4537, 0.6355, 0.3411], ["B", 0.8735, 0.5706, 0.6636], ["B", 0.3705, 0.5838, 0.3836], ["Al", 0.8968, 0.1194, 0.5121], ["O", 0.6139, 0.0354, 0.6159], ["O", 0.5487, 0.8367, 0.2759], ["B", 0.629, 0.2447, 0.3084], ["O", 0.6355, 0.4883, 0.7294], ["O", 0.9215, 0.814, 0.5697], ["O", 0.3427, 0.9813, 0.3896], ["O", 0.1632, 0.3671, 0.8342], ["O", 0.2768, 0.4017, 0.7079], ["B", 0.8415, 0.4512, 0.2856], ["O", 0.7736, 0.4766, 0.2454], ["H", 0.4007, 0.849, 0.2025], ["H", 0.7889, 0.6969, 0.2141], ["H", 0.0253, 0.0866, 0.2205], ["H", 0.5254, 0.7472, 0.2531], ["H", 0.0025, 0.9443, 0.8674], ["H", 0.0401, 0.9334, 0.9219], ["H", 0.6925, 0.7429, 0.8875], ["H", 0.8917, 0.7147, 0.8866]]}, "structure_after_r2scan": {"lattice_angstrom": [[10.97, 0.0, 0.0], [-5.485, 9.5, 0.0], [0.0, 0.0, 26.61]], "sites_fractional": [["W", 0.2383, 0.6073, 0.0538], ["S", 0.9054, 0.2744, 0.9947], ["S", 0.9049, 0.2741, 0.1128], ["W", 0.4053, 0.9414, 0.0537], ["S", 0.072, 0.6076, 0.9947], ["S", 0.0718, 0.6073, 0.1129], ["W", 0.2387, 0.1075, 0.0535], ["S", 0.9059, 0.7745, 0.9953], ["S", 0.9059, 0.7744, 0.1127], ["W", 0.4045, 0.4403, 0.0534], ["S", 0.072, 0.1085, 0.9949], ["S", 0.0721, 0.1074, 0.1124], ["W", 0.572, 0.7745, 0.0534], ["S", 0.238, 0.4409, 0.9946], ["S", 0.2388, 0.4409, 0.1129], ["W", 0.572, 0.2744, 0.0535], ["S", 0.2384, 0.9407, 0.9945], ["S", 0.2388, 0.9413, 0.1127], ["W", 0.7389, 0.6074, 0.0538], ["S", 0.4053, 0.274, 0.9943], ["S", 0.4048, 0.2739, 0.1124], ["W", 0.9052, 0.9409, 0.0537], ["S", 0.5724, 0.6072, 0.9947], ["S", 0.5709, 0.6071, 0.1119], ["W", 0.7385, 0.1076, 0.0536], ["S", 0.4048, 0.7745, 0.9948], ["S", 0.4056, 0.7745, 0.1125], ["W", 0.9053, 0.4409, 0.0537], ["S", 0.572, 0.1077, 0.9946], ["S", 0.5721, 0.108, 0.1127], ["W", 0.0724, 0.7742, 0.0539], ["S", 0.7388, 0.4411, 0.9945], ["S", 0.7388, 0.4406, 0.1126], ["W", 0.072, 0.2747, 0.0539], ["S", 0.7389, 0.941, 0.9944], ["S", 0.7383, 0.9408, 0.1127], ["O", 0.4626, 0.2969, 0.5345], ["O", 0.5136, 0.1782, 0.3444], ["O", 0.1005, 0.3672, 0.6361], ["O", 0.8875, 0.2179, 0.8463], ["O", 0.2917, 0.5246, 0.5821], ["B", 0.3103, 0.8644, 0.3552], ["O", 0.519, 0.724, 0.887], ["B", 0.0308, 0.2788, 0.8394], ["O", 0.399, 0.0184, 0.8611], ["O", 0.7279, 0.972, 0.7397], ["B", 0.0808, 0.4335, 0.2816], ["B", 0.3771, 0.5298, 0.6996], ["B", 0.7098, 0.064, 0.6082], ["O", 0.4171, 0.8764, 0.3247], ["O", 0.0069, 0.2904, 0.2927], ["O", 0.2188, 0.5038, 0.2713], ["Al", 0.3675, 0.4944, 0.2859], ["O", 0.3466, 0.1727, 0.4599], ["B", 0.1307, 0.3307, 0.6818], ["O", 0.0115, 0.2862, 0.5248], ["O", 0.5367, 0.614, 0.5732], ["O", 0.9973, 0.4958, 0.2815], ["O", 0.3525, 0.2237, 0.6132], ["O", 0.9994, 0.0566, 0.6052], ["O", 0.8201, 0.0731, 0.4568], ["O", 0.0102, 0.6712, 0.5426], ["O", 0.239, 0.0466, 0.2976], ["O", 0.2649, 0.2415, 0.7814], ["B", 0.0568, 0.3911, 0.4912], ["B", 0.6672, 0.5088, 0.4657], ["O", 0.5759, 0.4477, 0.2158], ["B", 0.595, 0.6458, 0.7519], ["B", 0.8912, 0.6991, 0.4328], ["O", 0.6164, 0.3449, 0.758], ["O", 0.3394, 0.2293, 0.6999], ["O", 0.4574, 0.8833, 0.8083], ["B", 0.4769, 0.5955, 0.8663], ["O", 0.7616, 0.0352, 0.6553], ["O", 0.7822, 0.5648, 0.4353], ["B", 0.4467, 0.8484, 0.2781], ["B", 0.613, 0.356, 0.8097], ["O", 0.6514, 0.5756, 0.5062], ["B", 0.6438, 0.3915, 0.2406], ["O", 0.2601, 0.6501, 0.8093], ["B", 0.4861, 0.0811, 0.3837], ["O", 0.1176, 0.9815, 0.4648], ["O", 0.0872, 0.5427, 0.5916], ["O", 0.0945, 0.1987, 0.8448], ["O", 0.1198, 0.9175, 0.7198], ["O", 0.5986, 0.8235, 0.4102], ["O", 0.2325, 0.5069, 0.3745], ["B", 0.2353, 0.0803, 0.4883], ["B", 0.1601, 0.475, 0.6032], ["O", 0.5609, 0.5398, 0.8567], ["B", 0.6963, 0.5624, 0.8605], ["O", 0.0412, 0.5367, 0.4019], ["O", 0.7438, 0.4629, 0.6845], ["B", 0.6749, 0.9975, 0.6989], ["B", 0.7433, 0.0671, 0.3011], ["B", 0.1218, 0.4741, 0.4066], ["B", 0.6737, 0.4609, 0.7272], ["O", 0.5612, 0.2654, 0.2661], ["O", 0.7685, 0.348, 0.3213], ["O", 0.3756, 0.8477, 0.237], ["O", 0.7198, 0.4699, 0.8332], ["B", 0.4595, 0.2829, 0.483], ["B", 0.6042, 0.5844, 0.223], ["B", 0.3203, 0.7853, 0.7946], ["B", 0.766, 0.0944, 0.8397], ["B", 0.7149, 0.8982, 0.7833], ["O", 0.3369, 0.5096, 0.8543], ["O", 0.2402, 0.8171, 0.7634], ["O", 0.8524, 0.5924, 0.6115], ["B", 0.534, 0.7195, 0.4459], ["O", 0.0942, 0.3773, 0.4431], ["B", 0.5192, 0.0556, 0.6572], ["B", 0.9828, 0.9203, 0.4801], ["B", 0.9403, 0.6977, 0.5796], ["O", 0.0689, 0.168, 0.2336], ["O", 0.1876, 0.7416, 0.3553], ["B", 0.1007, 0.973, 0.3062], ["B", 0.0757, 0.6689, 0.3864], ["O", 0.4601, 0.6076, 0.7395], ["O", 0.9564, 0.9316, 0.8934], ["B", 0.5012, 0.9968, 0.8392], ["B", 0.9091, 0.8632, 0.3199], ["O", 0.0142, 0.9923, 0.3412], ["O", 0.5885, 0.0902, 0.4127], ["O", 0.9947, 0.8461, 0.2838], ["Al", 0.3921, 0.2073, 0.3031], ["O", 0.8385, 0.0627, 0.2687], ["O", 0.4095, 0.0772, 0.6622], ["O", 0.9043, 0.8868, 0.6911], ["O", 0.5649, 0.3754, 0.4534], ["O", 0.3738, 0.3504, 0.3051], ["B", 0.9862, 0.8303, 0.7007], ["B", 0.0561, 0.5752, 0.5459], ["Al", 0.9415, 0.0472, 0.6665], ["O", 0.7662, 0.9729, 0.8264], ["B", 0.2283, 0.9287, 0.7483], ["B", 0.9747, 0.9563, 0.5724], ["O", 0.6701, 0.7597, 0.7827], ["O", 0.0722, 0.5212, 0.5024], ["B", 0.3683, 0.1758, 0.6582], ["O", 0.0459, 0.2, 0.6994], ["Al", 0.6968, 0.0185, 0.4122], ["O", 0.2408, 0.0876, 0.5403], ["O", 0.8801, 0.8004, 0.4604], ["O", 0.4246, 0.5925, 0.4308], ["B", 0.2369, 0.5287, 0.8313], ["O", 0.3229, 0.064, 0.7631], ["O", 0.9432, 0.6916, 0.6921], ["O", 0.7732, 0.7795, 0.3315], ["O", 0.7234, 0.9982, 0.347], ["O", 0.0043, 0.7337, 0.4032], ["B", 0.4202, 0.5641, 0.6029], ["B", 0.9736, 0.1734, 0.265], ["O", 0.803, 0.6586, 0.8884], ["O", 0.5696, 0.7366, 0.4954], ["B", 0.5811, 0.6388, 0.5246], ["O", 0.506, 0.2568, 0.8367], ["B", 0.2134, 0.1974, 0.8291], ["O", 0.9499, 0.9828, 0.5216], ["O", 0.6602, 0.1203, 0.2879], ["O", 0.4422, 0.5642, 0.6535], ["O", 0.494, 0.6003, 0.2387], ["O", 0.7323, 0.7015, 0.2187], ["B", 0.3099, 0.1779, 0.7482], ["Al", 0.6273, 0.7994, 0.3407], ["B", 0.3532, 0.201, 0.5632], ["B", 0.3914, 0.1367, 0.8515], ["O", 0.7646, 0.0621, 0.5653], ["O", 0.5505, 0.9952, 0.6971], ["O", 0.6408, 0.0906, 0.848], ["O", 0.2664, 0.136, 0.8603], ["O", 0.461, 0.6182, 0.3415], ["B", 0.8454, 0.5863, 0.6626], ["B", 0.3724, 0.5703, 0.3825], ["Al", 0.8832, 0.1118, 0.5158], ["O", 0.5978, 0.0866, 0.6143], ["O", 0.5601, 0.8222, 0.2778], ["B", 0.6386, 0.2287, 0.3067], ["O", 0.6583, 0.5738, 0.7371], ["O", 0.9573, 0.8286, 0.5837], ["O", 0.3471, 0.9716, 0.3884], ["O", 0.1007, 0.4188, 0.8299], ["O", 0.2421, 0.4324, 0.7095], ["B", 0.8539, 0.4321, 0.2836], ["O", 0.7869, 0.4574, 0.2434], ["H", 0.4018, 0.8221, 0.2058], ["H", 0.8116, 0.6865, 0.2162], ["H", 0.0297, 0.0816, 0.2147], ["H", 0.5402, 0.7339, 0.254], ["H", 0.9771, 0.0173, 0.8759], ["H", 0.0476, 0.9434, 0.9013], ["H", 0.6189, 0.7784, 0.8929], ["H", 0.8338, 0.7591, 0.8897]]}, "definitions": "The barrier for holes is the channel's valence edge less the insulator's, and that for electrons is the insulator's conduction edge less the channel's. By our own rule, the glass's valence edge passes over one filled level for every 20 anions, which in oxides usually puts it 0.2 to 0.7 eV under the highest, and with nitrogen can put it further. Its conduction edge passes over up to as many empty levels that are spread over fewer than ten atoms.", "notes_on_the_results": {"caveats": ["The barriers rest on the dipoles of the film's faces, which the potential and the assumed amount of hydrogen set, and the standard errors leave that out. The potential feels no long-range field, and nothing keeps a film unpolarised. So a stack's barriers are for the film's middle, between faces whose own can differ by up to 1 eV in the stacks that count. An insulator that is grown on a sheet may meet it quite differently, and its screening of the sheet's gap isn't included."]}, "run_times": ["r²SCAN and HSE06 on the channel in our DFT code, 2 runs (3 to 12 atoms): 22 to 28 s each on 16 vCPUs (AMD EPYC, Intel Xeon).", "melt, quench and vibrations of the glass with PET-MAD, 6 runs (130 atoms): 1,109 to 1,446 s each on 4 vCPUs (Intel Xeon).", "r²SCAN relaxation of the glass in our DFT code, 6 runs (130 atoms): 233 to 2,054 s each on 16 vCPUs (AMD EPYC, Intel Xeon).", "levels of the glass in our DFT code, once with HSE06 and twice with dielectric-dependent PBE0, 6 runs (130 atoms): 219 to 491 s each on 16 vCPUs (AMD EPYC, Intel Xeon).", "melt and quench of the film with PET-MAD, 16 runs (157 atoms): 1,131 to 3,409 s each on 4 vCPUs (AMD EPYC, Intel Xeon).", "relaxation of the sheet on the film with PET-MAD and D3, 16 runs (193 atoms): 766 to 889 s each on 4 vCPUs (AMD EPYC).", "r²SCAN+rVV10 relaxation of the stack in our DFT code, 16 runs (193 atoms): 57 to 166 s each on 16 vCPUs (AMD EPYC, Intel Xeon)."]}